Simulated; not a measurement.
{"formula": "La2AgZn3In4", "space_group": "P-4m2", "property": "electric field gradients and quadrupole couplings", "method": {"name": "r²SCAN", "program": "dft", "known_error": "In our tests on 74 crystals, 83 quadrupole couplings of various elements lay typically 10% from the measured ones, and within 25% four times in five, though small ones can be far off."}, "notes": ["The gradients are for atoms at rest. Vzz is the tensor's principal value of largest size. A coupling is the size of eQVzz/h, for the isotope's tabulated quadrupole moment Q (Stone, IAEA, INDC(NDS)-0833, 2021). A site's number counts its element's sites in the structure's order.", "Spin–orbit coupling is left out, which can move the gradients at and beside In. In our tests it moved some heavy elements' by next to nothing, and Bi's in Bi₂Se₃ by over half."], "caution": "Some of these results are doubtful; see the notes after them.", "values": {"sites": {"La": {"Vzz_1e21_V_per_m2": 5.3, "asymmetry": 0.36, "isotope": "139La", "quadrupole_coupling_size_MHz": 26.4, "highest_NQR_line_MHz": 5.58}, "Ag": {"Vzz_1e21_V_per_m2": -4.0, "asymmetry": 0.0}, "Zn1": {"Vzz_1e21_V_per_m2": -2.33, "asymmetry": 0.0, "isotope": "67Zn", "quadrupole_coupling_size_MHz": 6.88, "highest_NQR_line_MHz": 2.06}, "Zn2": {"Vzz_1e21_V_per_m2": -0.1, "asymmetry": 0.09, "isotope": "67Zn", "quadrupole_coupling_size_MHz": 0.296, "highest_NQR_line_MHz": 0.089}, "In1": {"Vzz_1e21_V_per_m2": -10.9, "asymmetry": 0.0, "Vzz_axis": "along c", "isotope": "115In", "quadrupole_coupling_size_MHz": 203, "highest_NQR_line_MHz": 33.8}, "In2": {"Vzz_1e21_V_per_m2": -10.4, "asymmetry": 0.0, "Vzz_axis": "along c", "isotope": "115In", "quadrupole_coupling_size_MHz": 194, "highest_NQR_line_MHz": 32.3}, "In3": {"Vzz_1e21_V_per_m2": 1.9, "asymmetry": 0.48, "Vzz_axis": "along c (towards a neighbouring Zn)", "isotope": "115In", "quadrupole_coupling_size_MHz": 35.5, "highest_NQR_line_MHz": 5.81}}}, "structure": {"cell": {"a": 4.54, "c": 11.284}, "sites": [["La", "2g", 0, 0.5, 0.2477], ["Ag", "1a", 0, 0, 0], ["Zn", "1b", 0.5, 0.5, 0], ["Zn", "2g", 0, 0.5, 0.6387], ["In", "1c", 0.5, 0.5, 0.5], ["In", "1d", 0, 0, 0.5], ["In", "2g", 0, 0.5, 0.8675]], "relaxed_in": "r²SCAN", "starting_structure": "a calculated one from the Alexandria database"}, "ground_state": {"method": "r²SCAN", "program": "dft", "energy_above_hull_meV_per_atom": 29, "magnetic_order": "none"}, "notes_on_the_results": {"notes": ["At In3, a coarser mesh of k-points changes the gradient by 5%.", "By Löwdin's projections, In1's p orbital along the axis of Vzz holds 1.04 electrons, and the two across it 0.79 each on average; In2's p orbital along the axis of Vzz holds 1.03 electrons, and the two across it 0.79 each on average; In3's p orbital along the axis of Vzz holds 0.97 electrons, and the two across it 0.97 each on average. These counts move charge from anions to cations, so they compare only between sites with like neighbours, and to about 0.03 electron. In our tests such counts followed large changes of a gradient, but not always those of about 10%.", "At La, Ag, Zn1 and Zn2, a coarser mesh of k-points may change the gradient by up to a quarter, or by 0.04 × 10²¹ V/m² where it is small."]}, "run_times": {"this_property": ["r²SCAN single point with electric field gradients (10 atoms, 1,620 k-points): 32 s on 16 vCPUs (AMD EPYC).", "r²SCAN single point with electric field gradients (10 atoms, 784 k-points): 68 s on 4 vCPUs (AMD EPYC).", "r²SCAN single point (10 atoms, 384 k-points): 47 s on 4 vCPUs (AMD EPYC).", "Together these used 16 vCPU-minutes."]}}